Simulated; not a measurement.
{"formula": "Ba4Se3S", "space_group": "Pmmm", "property": "spin–orbit splittings at the band edges", "method": {"name": "r²SCAN with spin–orbit coupling", "program": "dft", "known_error": "In our tests on 11 semiconductors with no atom heavier than tellurium, r²SCAN's split-off energies were typically 5% under the measured ones (in Carrier and Wei, arXiv:cond-mat/0403409), while its gaps are usually too narrow, and its spin splittings have had only one test against measurement (Sakano et al., arXiv:1205.3005)."}, "notes": ["The bands, and so the gap, were made self-consistent with spin–orbit coupling, with no atom moved.", "The crystal has an inversion, which with time reversal keeps every level twofold, so no band's spins are split.", "Coordinates of k are in the reciprocal axes of the conventional cell.", "The remaining notes are on the crystal's structure and ground state.", "The gap in r²SCAN+rVV10 is typically 20 to 30% too narrow, by our tests."], "caution": "Some of these results are doubtful; see the notes after them.", "values": {"r²SCAN_gap_without_the_coupling_eV": 2.38, "r²SCAN_gap_with_the_coupling_eV": 2.26, "valence_top_at": "Γ", "conduction_bottom_at": "zone-boundary point k = (0.5, 0, 0)", "valence_spin_splitting_meV": 0, "valence_spin_splitting_coefficient_α_eV_Å": 0, "conduction_spin_splitting_meV": 0, "conduction_spin_splitting_coefficient_α_eV_Å": 0}, "structure": {"cell": {"a": 4.632, "b": 6.559, "c": 9.273}, "sites": [["Ba", "1a", 0, 0, 0], ["Ba", "1c", 0, 0, 0.5], ["Ba", "2t", 0.5, 0.5, 0.2571], ["Se", "1e", 0, 0.5, 0], ["Se", "2s", 0.5, 0, 0.2514], ["S", "1g", 0, 0.5, 0.5]], "relaxed_in": "r²SCAN+rVV10", "starting_structure": "a calculated one from the Open Quantum Materials Database"}, "ground_state": {"method": "r²SCAN+rVV10", "program": "dft", "energy_above_hull_meV_per_atom": 6, "magnetic_order": "none"}, "notes_on_the_results": {"notes": ["Without the coupling, the valence edge at Γ has three levels within 24 meV. With it, the second pair of levels there lies 15 meV lower than the first, and the third 172 meV lower. The closest fit to one threefold level has a split-off energy of 164 meV. That doesn't count as a value, since without the coupling another level lies only 160 meV beyond them, and may be among those pairs.", "Without the coupling, the conduction edge isn't a threefold level that lies clear of the other bands, so it gets no split-off energy."]}, "run_times": {"this_property": ["r²SCAN single point, 2 runs (8 atoms): 7 s (36 k-points) and 12 s (140 k-points) on 4 vCPUs (AMD EPYC).", "r²SCAN single point with band energies, 2 runs (8 atoms, 36 k-points): 8 s (bands at 14 k-points) and 18 s (bands at 69 k-points) on 4 vCPUs (AMD EPYC).", "r²SCAN+SOC single point with band energies (8 atoms, 36 k-points, with a search for the band edges over many further k-points): 14 s on 16 vCPUs (AMD EPYC).", "Together these used 6.7 vCPU-minutes."]}}